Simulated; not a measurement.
{"formula": "Ba3Sc2O5Te", "space_group": "P4/mmm", "property": "band gap", "method": {"name": "HSE06, without phonons or spin–orbit coupling, but for the values that name the coupling", "program": "dft", "known_error": "In our tests on 150 semiconductors to which it gave 1 to 4 eV, HSE06 missed the measured gap by 0.3 eV on average, and was up to about 1 eV too narrow in ionic ones."}, "notes": ["The change that spin–orbit coupling makes to the gap is from HSE06 made self-consistent with it.", "In our tests on 16 gaps under 4 eV, HSE06 with the coupling was 0.2 eV narrower than measured on average, and it can be 1 eV narrower in an ionic crystal."], "structure": {"cell": {"a": 4.211, "c": 11.828}, "sites": [["Ba", "1a", 0, 0, 0], ["Ba", "2g", 0, 0, 0.3321], ["Sc", "2h", 0.5, 0.5, 0.1663], ["O", "1c", 0.5, 0.5, 0], ["O", "4i", 0, 0.5, 0.1886], ["Te", "1d", 0.5, 0.5, 0.5]], "relaxed_in": "r²SCAN", "starting_structure": "a calculated one, made by putting other elements into a structure from the Materials Project or the Crystallography Open Database and relaxing it with the learned potential PET-OMat"}, "values": {"band_gap_eV": 2.73, "gap_type": "direct", "valence_top_at": "Γ", "conduction_bottom_at": "Γ", "least_direct_gap_eV": 2.73, "band_gap_with_spin_orbit_eV": 2.43, "least_direct_gap_with_spin_orbit_eV": 2.43}, "ground_state": {"method": "r²SCAN", "program": "dft", "energy_above_hull_meV_per_atom": 0, "band_gap_eV": 2.27, "band_gap_with_spin_orbit_eV": 2.01, "magnetic_order": "none"}, "run_times": {"this_property": ["HSE06 single point with band energies (11 atoms, 50 k-points, bands at 4 k-points): 18 s on 16 vCPUs (AMD EPYC).", "HSE06 single point (11 atoms, 16 k-points): 7 s on 16 vCPUs (AMD EPYC).", "HSE06+SOC single point (11 atoms, 16 k-points): 42 s on 16 vCPUs (AMD EPYC).", "Together these used 18 vCPU-minutes."]}}